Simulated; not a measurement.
{"formula": "Hf5MnCo4", "space_group": "P4/mmm", "property": "plasma frequency and Fermi velocity", "method": {"name": "r²SCAN", "program": "The DFT code and BoltzTraP2 26.3.1", "known_error": "In our tests on 28 metals, its plasma frequencies missed the measured ones by 13% in the median and were mostly too high, most of all in the magnets Fe and FeSn, at 1.7 and 2.6 times the measured."}, "notes": ["BoltzTraP2 interpolated the bands from 330 irreducible k-points. The sums over the Fermi surface are at 300 K, without spin–orbit coupling. The plasma frequency is Drude's, unscreened. All electrons are taken to have one mean free path λ, which isn't calculated. Correlations that make electrons heavier are left out.", "These are the figures of the magnetic order that is given, and can change much with that order.", "The remaining notes are on the crystal's structure and ground state.", "r²SCAN puts the magnetic metals Cr, Fe and Co too low in energy beside many of their compounds, so one that has been made can seem unstable, most of all where that element is among its competing phases.", "r²SCAN can give a metal moments that are too large, or that the real one lacks, and can choose the wrong order."], "structure": {"cell": {"a": 3.16, "c": 15.821}, "sites": [["Hf", "1a", 0, 0, 0], ["Hf", "2g", 0, 0, 0.2009], ["Hf", "2g", 0, 0, 0.403], ["Mn", "1d", 0.5, 0.5, 0.5], ["Co", "2h", 0.5, 0.5, 0.0999], ["Co", "2h", 0.5, 0.5, 0.2989]], "relaxed_in": "r²SCAN", "starting_structure": "a calculated one from the Alexandria database"}, "values": {"plasma_frequency_eV": 3.62, "rms_fermi_velocity_1e5_m_per_s": 4.16, "resistivity_times_mean_free_path_1e-16_ohm_m2": 16.9, "lowest_plasma_frequency_eV": 3.19, "highest_plasma_frequency_eV": 3.81, "resistivity_times_mean_free_path_along_best_axis_1e-16_ohm_m2": 15.8, "resistivity_times_mean_free_path_along_worst_axis_1e-16_ohm_m2": 19.8, "spin_polarisation_of_current_percent": 51}, "ground_state": {"method": "r²SCAN", "program": "dft", "energy_above_hull_meV_per_atom": 27, "magnetic_order": "ferrimagnetic"}, "notes_on_the_results": {"notes": ["The plasma frequency is 3.81 eV in the ab plane and 3.19 along c, with a root mean square of 3.62.", "The resistivity times λ is 15.8 × 10⁻¹⁶ Ω m² in the ab plane and 19.8 along c, with a harmonic mean of 16.9.", "The mean plasma frequency is 3.14 eV for the majority spin and 1.80 eV for the minority spin, which add in squares. In these sums the two spins have 0.37 and 0.09 states per eV and atom, with root-mean-square velocities of 4.01 and 4.77 × 10⁵ m/s. With one relaxation time, the current's spin polarisation is 51%, in favour of the majority spin."]}, "run_times": {"this_property": ["r²SCAN single point with band energies, 5 runs (10 atoms, 576 k-points, spin-polarised): from 28 s (bands at 63 k-points) to 69 s (bands at 144 k-points) on 16 vCPUs, summing to 4.0 min.", "BoltzTraP2, band interpolation and Boltzmann transport, 3 runs (10 atoms, 16 bands): from 6 s (63 irreducible k-points) to 9 s (330 irreducible k-points) on 4 vCPUs (AMD EPYC), summing to 21 s.", "Together these used 65 vCPU-minutes."]}}